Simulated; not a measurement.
{"series": "Core levels after adsorption of N on Ru(0001)", "what_changes": "how the surface is ended", "about": "These values are gathered from the members' own records, and the series may have further members that aren't given here. A pair of members is compared in the methods that have both. The methods disagree on it if two put it in opposite orders, each by more than any stated margin, and it's otherwise too close to tell if one is within that margin. Signs are counted likewise. A percentage is null where the mean size is within the margin. Agreement between methods doesn't show that they're right.", "quantities": [{"quantity": "N 1s binding energy from the Fermi level, in eV", "methods_and_checks": ["Plane-wave PAW DFT in VASP 6.6.1, as the difference of total energies with and without a core hole, corrected on a surface for the hole's periodic images. Each functional takes the same structure, which r²SCAN+rVV10 in our DFT code relaxed, mostly from a learned potential's proposal. Each element's binding energies are tied to one measured line, so the functionals' agreement on their size shows little, and it's their changes between members that test them. The runs have a frozen core, and on our test molecules r²SCAN's 2p shifts of Al, Si, P and S were on average 6 to 7% larger than all-electron PySCF's, by up to 0.6 eV, and some metals' were off by as large a share or more. A small shift whose initial- and final-state parts nearly cancel can be off by a larger one. A member with unlike atoms of an element gives the sort that its note names. Unless the quantity names an element, that atom can be of another element from one member to the next, as the one that binds comes first. Outside metals each face has its own zero, its vacuum level, so a change of binding energy between faces includes that of their potentials, and spectra wouldn't show it as it stands. Members can differ in their site and coverage, and their own records have the known errors."], "members": [{"member": "bare Ru(0001)", "note": "1s of N, bonded to 3 Ru of the surface", "r²SCAN": 396.99, "RPBE": 397.09, "PBEsol": 397.3}, {"member": "Ru(0001), with a full layer of H in fcc hollows", "note": "1s of N, bonded to 3 Ru of the surface", "r²SCAN": 396.47, "RPBE": 396.6, "PBEsol": 396.82}, {"member": "Ru(0001), with a quarter layer of O in hcp hollows (2×2)", "note": "1s of N, bonded to 3 Ru of the surface", "r²SCAN": 396.86, "RPBE": 396.97, "PBEsol": 397.18}], "agreement": {"margin": 0.1, "all methods": {"on_each_member's_sign": {"agree": 3, "disagree": 0}, "on_each_pair's_order": {"agree": 3, "disagree": 0}}, "RPBE against r²SCAN": {"on_each_member's_sign": {"agree": 3, "disagree": 0}, "on_each_pair's_order": {"agree": 3, "disagree": 0}, "mean_difference": 0.113, "mean_absolute_difference_as_percent_of_the_mean_size": 0.0, "mean_absolute_difference_in_changes_between_members_as_percent_of_their_mean_size": 5.8}, "PBEsol against r²SCAN": {"on_each_member's_sign": {"agree": 3, "disagree": 0}, "on_each_pair's_order": {"agree": 3, "disagree": 0}, "mean_difference": 0.327, "mean_absolute_difference_as_percent_of_the_mean_size": 0.1, "mean_absolute_difference_in_changes_between_members_as_percent_of_their_mean_size": 7.7}}}, {"quantity": "shift from the substrate's own line, of a surface atom that the species has changed, in eV", "methods_and_checks": ["Plane-wave PAW DFT in VASP 6.6.1, as the difference of total energies with and without a core hole, corrected on a surface for the hole's periodic images. Each functional takes the same structure, which r²SCAN+rVV10 in our DFT code relaxed, mostly from a learned potential's proposal. Each element's binding energies are tied to one measured line, so the functionals' agreement on their size shows little, and it's their changes between members that test them. The runs have a frozen core, and on our test molecules r²SCAN's 2p shifts of Al, Si, P and S were on average 6 to 7% larger than all-electron PySCF's, by up to 0.6 eV, and some metals' were off by as large a share or more. A small shift whose initial- and final-state parts nearly cancel can be off by a larger one. A member with unlike atoms of an element gives the sort that its note names. Unless the quantity names an element, that atom can be of another element from one member to the next, as the one that binds comes first. Outside metals each face has its own zero, its vacuum level, so a change of binding energy between faces includes that of their potentials, and spectra wouldn't show it as it stands. Members can differ in their site and coverage, and their own records have the known errors."], "members": [{"member": "bare Ru(0001)", "note": "3d5/2 of surface Ru bonded to 9 Ru, and to N of the species", "r²SCAN": -0.02, "RPBE": -0.04, "PBEsol": -0.03}, {"member": "Ru(0001), with a full layer of H in fcc hollows", "note": "3d5/2 of surface Ru bonded to 2 H and 9 Ru, and to N of the species", "r²SCAN": -0.07, "RPBE": -0.06, "PBEsol": -0.08}, {"member": "Ru(0001), with a quarter layer of O in hcp hollows (2×2)", "note": "3d5/2 of surface Ru bonded to 9 Ru, and to N of the species", "r²SCAN": -0.08, "RPBE": -0.09, "PBEsol": -0.08}], "agreement": {"margin": 0.1, "all methods": {"on_each_member's_sign": {"agree": 0, "disagree": 0, "too_close_to_tell": 3}, "on_each_pair's_order": {"agree": 0, "disagree": 0, "too_close_to_tell": 3}}, "RPBE against r²SCAN": {"on_each_member's_sign": {"agree": 0, "disagree": 0, "too_close_to_tell": 3}, "on_each_pair's_order": {"agree": 0, "disagree": 0, "too_close_to_tell": 3}, "mean_difference": -0.00667, "mean_absolute_difference_as_percent_of_the_mean_size": null, "mean_absolute_difference_in_changes_between_members_as_percent_of_their_mean_size": null}, "PBEsol against r²SCAN": {"on_each_member's_sign": {"agree": 0, "disagree": 0, "too_close_to_tell": 3}, "on_each_pair's_order": {"agree": 0, "disagree": 0, "too_close_to_tell": 3}, "mean_difference": -0.00667, "mean_absolute_difference_as_percent_of_the_mean_size": null, "mean_absolute_difference_in_changes_between_members_as_percent_of_their_mean_size": null}}}]}